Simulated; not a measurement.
{"formula": "RhI2Br", "space_group": "C2/m", "property": "Bader charges", "method": {"name": "r²SCAN+rVV10, with Bader's analysis of the density", "program": "our DFT code", "known_error": "In our tests on over 100 crystals, our DFT code's and VASP's mean charges of an element differed by 0.01 e in the median, and by about 0.3 e at most, in perchlorates, where our DFT code's match a calculation with all the electrons."}, "notes": ["A Bader charge is not an oxidation state: in a salt it's usually smaller, and in an alloy it also counts how the atoms share the space.", "Our own script averages the atoms' charges, and gives any maximum of the density on a bond between two like atoms of a non-metal or metalloid to those atoms.", "The values leave out spin–orbit coupling."], "caution": "The crystal's structure or ground state is in some doubt; see the notes after the results.", "values": {"mean_charges_e": {"Rh": 0.42, "I": -0.05, "Br": -0.33}, "mean_basin_volumes_Å3": {"Rh": 15.7, "I": 37.3, "Br": 32.2}}, "structure": {"cell": {"a": 6.719, "b": 11.364, "c": 6.748, "beta": 108.17}, "sites": [["Rh", "4g", 0, 0.1636, 0], ["I", "8j", 0.2451, 0.3255, 0.2326], ["Br", "4i", 0.2108, 0, 0.2241]], "relaxed_in": "r²SCAN+rVV10", "starting_structure": "a calculated one, made by putting other elements into a structure from the Materials Project or the Crystallography Open Database and relaxing it with the learned potential PET-OMat"}, "ground_state": {"method": "r²SCAN+rVV10", "program": "our DFT code", "energy_above_hull_meV_per_atom": 4, "magnetic_order": "none"}, "notes_on_the_results": {"notes": ["The remaining notes are on the crystal's structure and ground state.", "In our tests on compounds of Rh, Ir, Pd, Pt or Au with oxygen or a halogen, so narrow a gap in r²SCAN+rVV10 was typically 45 to 65% narrower than HSE06's, which may itself be too wide."]}, "run_times": {"this_property": ["Our DFT code, r²SCAN+rVV10 single point with Bader charges (8 atoms, 180 k-points): 50 s on 4 vCPUs (Intel Xeon)."]}}